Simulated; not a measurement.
{"formula": "CaLaIn6", "space_group": "P4/mmm", "property": "relaxed structure and formation energy", "method": {"name": "r²SCAN", "program": "dft", "known_error": "On alloys and other crystals with few anions or none in our tests, it missed measured formation enthalpies by 0.05 eV per atom and volumes by 1.5% on average. Its competing phases and elements may have used any of our builds. Put on one zero, their energies agreed within 0.13 meV per atom in nine of ten, but about one magnetic run in fifty ended in another state."}, "notes": ["A learned potential took the relaxation's first steps, and DFT finished it. No distortion of lower symmetry was looked for, except any that an order of spins or orbitals brings, so the crystal may be unstable against one.", "The hull is built from a list of measured and predicted phases of these elements, in the same method. Most of those were relaxed by a learned potential and then loosely by DFT, which in a few left the potential's cell as it was.", "The states at the Fermi level are averaged over about 0.1 eV.", "A label such as In1 counts that element's sites, in the structure's order.", "The formation energy is relative to fcc Ca, double hcp La and tetragonal In.", "Our list of phases has no other structure of this formula, so none was compared."], "structure": {"cell": {"a": 4.735, "c": 9.415}, "sites": [["Ca", "1a", 0, 0, 0], ["La", "1b", 0, 0, 0.5], ["In", "1c", 0.5, 0.5, 0], ["In", "1d", 0.5, 0.5, 0.5], ["In", "4i", 0, 0.5, 0.2436]], "relaxed_in": "r²SCAN", "before_relaxation": {"source": "a calculated one from the Alexandria database", "space_group": "P4/mmm", "cell": {"a": 4.76, "c": 9.491}, "sites": [["Ca", "1a", 0, 0, 0], ["La", "1b", 0, 0, 0.5], ["In", "1c", 0.5, 0.5, 0], ["In", "1d", 0.5, 0.5, 0.5], ["In", "4i", 0, 0.5, 0.2451]]}}, "values": {"formation_energy_eV_per_atom": -0.495, "energy_above_hull_meV_per_atom": 30, "cohesive_energy_eV_per_atom": 3.05, "band_gap_eV": 0.0, "states_at_fermi_level_per_eV_per_atom": 0.54, "unenhanced_sommerfeld_coefficient_mJ_per_K2_per_mol_of_atoms": 1.28, "density_g_per_cm3": 6.83, "volume_Å3_per_atom": 26.39, "magnetic_order": "none", "dimensions_of_bonding": 3, "is_polar": false, "nearest_neighbours_Å": {"Ca–In": 3.3, "In–In": 3.3, "La–In": 3.35}, "neighbours": {"Ca": "12 In (8 at 3.30 and 4 at 3.35 Å) [cuboctahedron]", "La": "12 In (4 at 3.35 and 8 at 3.38 Å) [cuboctahedron]", "In1": "8 In at 3.30 Å and 4 Ca at 3.35 Å [cuboctahedron]", "In2": "4 La at 3.35 Å and 8 In at 3.38 Å [cuboctahedron]", "In3": "2 Ca at 3.30 Å, 8 In (2 at 3.30, 4 at 3.35 and 2 at 3.38 Å) and 2 La at 3.38 Å [cuboctahedron]"}, "lowest_mixture_of_other_formulas": [{"formula": "CaIn2", "space_group": "P6_3/mmc", "share_of_atoms": 0.375, "formation_energy_eV_per_atom": -0.594, "structure_is_from": "the Materials Project"}, {"formula": "LaIn3", "space_group": "P6_3/mmc", "share_of_atoms": 0.333, "formation_energy_eV_per_atom": -0.598, "structure_is_by_analogy": true}, {"formula": "LaIn6", "space_group": "P4/nbm", "share_of_atoms": 0.292, "formation_energy_eV_per_atom": -0.353, "structure_is_by_analogy": true}], "energy_above_that_mixture_meV_per_atom": 30}, "notes_on_the_results": {"notes": ["The relaxed crystal is itself among the listed phases, one from Alexandria.", "No moments survive from a start with parallel spins."]}, "run_times": {"relaxation_and_ground_state": ["The learned potential PET-MAD, first guess at the structure, which DFT may not use (8 atoms): 9 s on 4 vCPUs (AMD EPYC).", "r²SCAN single point, 4 runs (8 atoms): from 7 s (144 k-points, light settings) to 14 s (432 k-points) on 4 vCPUs (AMD EPYC), summing to 41 s.", "r²SCAN relaxation (8 atoms, 192 k-points, 4 steps): 21 s on 4 vCPUs (AMD EPYC).", "r²SCAN single point with band energies (8 atoms, 216 k-points, bands at 121 k-points): 8 s on 16 vCPUs (AMD EPYC).", "Together these used 6.9 vCPU-minutes."]}}